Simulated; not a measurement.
{"formula": "C6H4B2Cl6N2Se", "space_group": "C2/c", "property": "relaxed structure and formation energy", "method": {"name": "r²SCAN+rVV10", "program": "dft", "known_error": "On molecular and organic crystals with hydrogen in our tests, none with a Hubbard U, it put 14 formation energies 0.1 eV per atom below their measured enthalpies, and made volumes 5% too small, on average. Its competing phases and elements may have used any of our builds. Put on one zero, their energies agreed within 0.13 meV per atom in nine of ten, but about one magnetic run in fifty ended in another state."}, "notes": ["A learned potential took the relaxation's first steps, and DFT finished it. No distortion of lower symmetry was looked for, except any that an order of spins or orbitals brings, so the crystal may be unstable against one.", "The hull is built from a list of measured and predicted phases of these elements, in the same method. Most of those were relaxed by a learned potential and then loosely by DFT, which in a few left the potential's cell as it was.", "The cohesive energy is relative to free atoms, and not to free molecules.", "An organic compound can lie far above the hull and still keep, since its bonds change only over high barriers.", "The groups are judged by their atoms' distances, and leave out bonds to metals.", "A label such as C1 counts that element's sites, in the structure's order.", "Our list of phases has no other structure of this formula, so none was compared."], "caution": "Some of these results are doubtful; see the notes after them.", "structure": {"cell": {"a": 14.785, "b": 11.491, "c": 9.764, "beta": 127.17}, "sites": [["C", "8f", 0.0392, 0.0078, 0.2305], ["C", "8f", 0.0399, 0.1988, 0.7308], ["C", "8f", 0.0791, 0.0932, 0.7105], ["H", "8f", 0.0681, 0.0905, 0.2163], ["H", "8f", 0.1387, 0.0932, 0.6809], ["B", "8f", 0.1545, 0.3445, 0.6815], ["N", "8f", 0.0696, 0.306, 0.7181], ["Se", "4e", 0, 0.5791, 0.25], ["Cl", "8f", 0.1031, 0.2958, 0.4673], ["Cl", "8f", 0.1548, 0.493, 0.194], ["Cl", "8f", 0.2033, 0.2123, 0.1496]], "relaxed_in": "r²SCAN+rVV10", "before_relaxation": {"source": "a measured one from the Crystallography Open Database", "space_group": "C2/c", "cell": {"a": 14.914, "b": 11.574, "c": 9.89, "beta": 127.6}, "sites": [["C", "8f", 0.0399, 0.0071, 0.2318], ["C", "8f", 0.0401, 0.1988, 0.7317], ["C", "8f", 0.0799, 0.0932, 0.7128], ["H", "8f", 0.0651, 0.0774, 0.2207], ["H", "8f", 0.131, 0.0922, 0.6885], ["B", "8f", 0.1548, 0.3438, 0.6825], ["N", "8f", 0.0698, 0.3052, 0.7196], ["Se", "4e", 0, 0.5814, 0.25], ["Cl", "8f", 0.1005, 0.2956, 0.4693], ["Cl", "8f", 0.1564, 0.4959, 0.1962], ["Cl", "8f", 0.2042, 0.2148, 0.1515]]}}, "values": {"formation_energy_eV_per_atom": -0.442, "energy_above_hull_meV_per_atom": 192, "cohesive_energy_eV_per_atom": 4.65, "band_gap_eV": 1.97, "gap_is_direct": true, "least_direct_gap_eV": 1.97, "density_g_per_cm3": 2.1, "volume_Å3_per_atom": 15.74, "magnetic_order": "none", "covalent_groups_of_non_metals_per_formula_unit": {"C6H4B2Cl6N2Se": 1}, "dimensions_of_bonding": 0, "is_polar": false, "nearest_neighbours_Å": {"C–H": 1.08, "C–N": 1.34, "B–N": 1.56, "N–Se": 1.81, "B–Cl": 1.83}, "neighbours": {"C1 and C3": "1 H at 1.08 Å and 2 C at 1.37 to 1.42 Å (C–C–C 118 to 122°)", "C2": "1 N at 1.34 Å and 2 C at 1.41 and 1.44 Å", "H1 and H2": "1 C at 1.08 Å", "B": "1 N at 1.56 Å and 3 Cl (1 at 1.83, 1 at 1.84 and 1 at 1.87 Å)", "N": "1 C at 1.34 Å, 1 B at 1.56 Å (C–N–B 129°) and 1 Se at 1.81 Å", "Se": "2 N at 1.81 Å (87° apart)", "Cl1, Cl2 and Cl3": "1 B at 1.83 to 1.87 Å"}, "lowest_mixture_of_other_formulas": [{"formula": "BNH3Cl3", "space_group": "Pbca", "share_of_atoms": 0.508, "formation_energy_eV_per_atom": -0.949, "structure_is_by_analogy": true}, {"formula": "C", "share_of_atoms": 0.286}, {"formula": "SeCl4", "space_group": "C2/c", "share_of_atoms": 0.095, "formation_energy_eV_per_atom": -0.523, "structure_is_from": "the Materials Project"}, {"formula": "BN", "space_group": "P6_3/mmc", "share_of_atoms": 0.064, "formation_energy_eV_per_atom": -1.409, "structure_is_from": "the Materials Project"}, {"formula": "Se3Cl2", "space_group": "P2_1/c", "share_of_atoms": 0.048, "formation_energy_eV_per_atom": -0.272, "structure_is_by_analogy": true}], "energy_above_that_mixture_meV_per_atom": 192}, "measured": ["Measured at 296 K: a = 14.914 Å, b = 11.574 Å, c = 9.890 Å and β = 127.60° (Lee et al., New Journal of Chemistry, 2018; COD 7057463). The relaxed volume is 2.3% smaller. In the measured cell, the relaxed fractional coordinates put every atom but H within 0.06 Å of its measured place, and every H within 0.18 Å. A measured place of H is often rough, above all where it was found with X-rays, which hardly see H and put it too near the atom that it is bonded to.", "Measured: volume 16.10 Å³/atom (296 K, diffraction)."], "notes_on_the_results": {"notes": ["The strongest bonds, judged by their lengths, form separate C₆H₄B₂N₂SeCl₆ groups, and the shortest contact between those is H–Cl at 2.70 Å. Between atoms other than H it is C–Cl at 3.26 Å.", "The formation energy is relative to graphite, H₂ molecules, α-rhombohedral B, N₂ molecules, trigonal Se and Cl₂ molecules.", "The relaxed crystal is itself among the listed phases, and the Materials Project or the COD lists a sample in its space group.", "No moments survive from a start with parallel spins.", "The band gap is direct, at Γ.", "In our tests on crystals of molecules, so narrow a gap in r²SCAN+rVV10 was typically 25 to 40% narrower than HSE06's, which may itself be too narrow."]}, "run_times": {"relaxation_and_ground_state": ["The learned potential PET-MAD, first guess at the structure, which DFT may not use (42 atoms): 20 s on 4 vCPUs (AMD EPYC).", "r²SCAN+rVV10 single point (42 atoms, 16 k-points, spin-polarised): 3 s on one H100 GPU.", "r²SCAN+rVV10 relaxation, 2 runs (42 atoms): 20 s (60 k-points, 2 steps) and 21 s (16 k-points, 11 steps) on 16 vCPUs.", "r²SCAN+rVV10 single point with band energies (42 atoms, 16 k-points, bands at 68 k-points): 14 s on 16 vCPUs (Intel Xeon 6975P-C).", "r²SCAN+rVV10 single point with band energies (42 atoms, 16 k-points, bands at 5 k-points): 27 s on 4 vCPUs (Intel Xeon 6975P-C).", "Together these used 18 vCPU-minutes and 3 s of an H100."]}}